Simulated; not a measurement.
{"formula": "YFeO3", "space_group": "Pnma", "property": "the electronic and static permittivities, Born charges and optical vibrations at Γ", "method": {"name": "the dielectric response, starting from the crystal as relaxed in PBEsol", "program": "our DFT code", "run_in": "PBEsol", "as_run": ["Our DFT code calculated the response to a field and the vibrations at Γ by perturbation theory in PBEsol, for the relaxed crystal, in its magnetic order. The k-mesh may be coarse for the vibrations. It wasn't refined further, since a small error in their forces would change the static permittivity by under 4%."], "by_quantity": ["birefringence: PBEsol, of the electrons alone, at long wavelengths; in size", "refractive index: PBEsol, of the electrons alone, at long wavelengths"], "in_general": "Perturbation theory gives the electronic permittivity and, except in most magnets, the Born charges. Where it can't take the ground state's functional, another stands in. Harmonic vibrations give the ions' part. Against measurements, r²SCAN's electronic permittivity was typically 5% off (HSE06's 2%), at worst 31% high or 66% low, and the top frequency 3%. Across 120 crystals, r²SCAN's static permittivity was typically 4% off below 20, and 21% above. Our DFT code gives the electrons' response and force constants. A repeat uses VASP. Our own scripts take slopes where runs give only forces or Berry phases, impose symmetry and sum rules, find the modes, and apply Gonze and Lee's formulas.", "caveats": ["In our tests r²SCAN's ε∞ was 7% above measurement in GaAs, but 29% in Cu₂O, whose band edge has d states."]}, "caution": "Some of these results are doubtful; see the notes after them.", "values": {"electronic_permittivity": 14.85, "static_permittivity": 57.1, "refractive_index": 3.854, "birefringence": 0.348, "lowest_optical_vibration_at_Γ_in_cm⁻¹": 85, "highest_vibration_at_Γ_without_the_longitudinal_shift_in_cm⁻¹": 557, "highest_vibration_at_Γ_with_the_longitudinal_shift_in_cm⁻¹": 557}, "structure": {"cell": {"a": 5.601, "b": 7.512, "c": 5.21}, "sites": [["Y", "4c", 0.0741, 0.25, 0.479], ["Fe", "4a", 0, 0, 0], ["O", "4c", 0.4606, 0.25, 0.6124], ["O", "8d", 0.1936, 0.5572, 0.6915]], "relaxed_in": "PBEsol", "starting_structure": "a measured one from the Crystallography Open Database"}, "notes_on_the_results": {"notes": ["Our DFT code calculated the response to a field and the vibrations at Γ by perturbation theory in PBEsol, for the relaxed crystal, in its magnetic order. The k-mesh may be coarse for the vibrations. It wasn't refined further, since a small error in their forces would change the static permittivity by under 4%.", "Electronic permittivity ε∞, with the ions held: 15.55 along a, 15.83 along b and 13.18 along c, with a mean of 14.85. Well below the gap and above the vibrations, the mean gives a refractive index of 3.854, and the birefringence is 0.348. In PBEsol, whose gaps are usually too narrow, the least direct gap is only 0.37 eV, so the index and the figures that follow from it may be too large. In our tests r²SCAN's ε∞ was 7% above measurement in GaAs, but 29% in Cu₂O, whose band edge has d states.", "Born charges in e, as means over directions: Y +3.87 (principal values +3.63, +3.69 and +4.30), Fe +5.38 (principal values +4.92, +5.44 and +5.79), O1 −3.10 (principal values −4.11, −2.97 and −2.22), O2 −3.08 (principal values −4.14, −2.62 and −2.48).", "Static permittivity, with the ions free and the cell held: 61.4 along a, 61.4 along b and 48.4 along c, with a mean of 57.1. Of the 42.2 that the ions add to the mean, 9.12 comes from the vibration at 154 cm⁻¹ (kinetic energy 74% O and 24% Y), 7.95 from that at 199 cm⁻¹ (51% O and 40% Fe) and 6.36 from that at 175 cm⁻¹ (70% Fe, 17% Y and 13% O). The lowest vibration that adds 0.1 or more is at 103 cm⁻¹ (60% Y and 35% Fe), and adds 0.41. The polar vibrations' mean frequency, weighted by what each adds and taken over inverse squares, is 193 cm⁻¹.", "Optical vibrations at Γ, without the longitudinal shift, run from 85 to 557 cm⁻¹, and number 57. The lowest one's kinetic energy is 60% Y, 21% O and 19% Fe, and the highest one's 100% O. With the field that a long polar wave brings, the polar vibrations reach 555 cm⁻¹ at most, so the highest frequency is still the 557 of one that isn't polar."], "on_the_method": {"caveats": ["In PBEsol, whose gaps are usually too narrow, the least direct gap is only 0.37 eV, so the index and the figures that follow from it may be too large."]}}, "run_times": {"this_calculation": ["Our DFT code, PBEsol DFPT Γ-point phonons, permittivity and Born charges with their ground state (20 atoms, 200 k-points, 1,680-point k-mesh for the field's response in a reduced basis, spin-polarised): 23 min on 32 vCPUs (Intel Xeon)."]}}